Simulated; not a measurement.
{"material": "P-6m2 WN(0001) on Pm-3m Po(100)", "family": "joints between two conductors", "design": {"substrate": "Po", "film": "WN", "fit": 1}, "method": "One abrupt interface between two stoichiometric slabs in vacuum, at 0 K, with the film strained to the substrate. Indices are on the axes of each space group's standard setting. Each crystal was relaxed beforehand in r²SCAN+rVV10 in VASP. The learned potential PET-MAD ranked its faces and endings, and with D3 chose the arrangement, and but for magnetic metals and some other magnets set the film's thinning and inner displacements and each slab's far face, which DFT holds as they are. r²SCAN+rVV10 in our DFT code (PAW, 480 eV, dipole correction) relaxed up to 6 Å on each side of the interface, and the same atoms of each slab alone, for up to three pairs of endings. The values are those of the pair with the highest work of separation less the cost of its two cuts, which is the potential's less what the bare slabs gain in DFT.", "check_against_measurements": {"summary": "The works were compared with published values for 30 pairs. The 6 pairs of solid elements, whose values rest on estimated surface energies, were 0.27 J/m² off (root mean square), but the 24 of a metal on a carbide, nitride or boride, mostly measured as liquid drops and then raised by 28% (the median by which the solid metals' calculated surface energies exceed their liquids' measured surface tensions), were 1.3 J/m² too high on average, and their differences hardly beat predicting none (1.15 against 1.26 J/m²). The work functions of 41 faces, nearly all of elements, were 0.31 eV off, and 0.11 eV too low on average. Works between other compounds, and the distance, are unchecked. About a fifth of the library was added after this comparison: most of its magnets, ordered alloys and semimetals, every crystal of over 24 atoms, and those with Pr, Nd or a noble gas.", "properties": {"work of separation": {"bar": "missed, with an error in a change of 1.18 J/m², against a bar of 0.45 and 1.44 for predicting no change", "least_change_taken_as_resolved": "1.45 J/m²"}, "contact potential": {"bar": "missed, with an error in a change of 0.41 eV, against a bar of 0.30 and 0.82 for predicting no change", "least_change_taken_as_resolved": "0.45 eV"}}}, "warnings": ["Nothing tests how far the two crystals would react in time, or whether this interface could be grown. Other faces, endings or oxygen contents can give very different values."], "caution": "Some of these results are doubtful; see the notes after them.", "substrate": {"formula": "Po", "space_group": "Pm-3m", "lattice_lengths_A": [3.315, 3.315, 3.315], "face": "(100)", "cells_in_the_ending": 1, "outer_planes_before_relaxing": "Po, Po at 3.3 Å", "bare_work_function_eV": 4.63}, "film": {"formula": "WN", "space_group": "P-6m2", "lattice_lengths_A": [2.845, 2.845, 2.888], "face": "(0001)", "cells_in_the_ending": 1, "outer_planes_before_relaxing": "W, N at 1.4 Å, W at 2.9 Å", "on_the_relaxed_bare_face": "each element's outermost atom lies at a depth of 0.0 Å for W and 1.5 Å for N", "note": "The lattice lengths are the unstrained crystal's, and the bare levels the strained film's.", "bare_work_function_eV": 5.44}, "fit": "5 cells of WN(0001) on 3 of Po(100), with [10-10] along [011], in 33.0 Å² and 52 atoms; the film is strained by −1.1% and −4.9% in the plane and +2.3% along its normal", "values": {"work_of_separation_J_per_m2": 2.59, "shortest_distance_across_A": 2.76, "contact_potential_eV": 0.81}, "standard_errors": {}, "definitions": {"work_of_separation_J_per_m2": "The energy to part the interface into two relaxed slabs, with the film still strained.", "shortest_distance_across_A": "The shortest distance between an atom of the substrate and one of the film.", "contact_potential_eV": "The film's work function less the substrate's, on the bare faces that join."}, "search": ["the learned potential PET-MAD, with D3's dispersion, relaxed 32 placings of 2 pairs of endings, and has a work of separation of 2.58 J/m² for this one", "WN ends, before relaxing and in one cell of its face, in W, N at 1.4 Å, W at 2.9 Å"], "other_endings": ["in the same DFT with WN ending in N, W at 1.4 Å, N at 2.9 Å, which ranks 1.14 J/m² behind: contact potential +2.66 eV and work of separation 1.43 J/m², with a bare work function of 7.30 eV for WN and N–Po nearest across (its joined cell's furthest atom, of Po, moved 0.35 Å)"], "bonding": "shortest distance across 2.76 Å (W–Po, the film's atom first); contacts within 1.17 times their covalent radii and 0.7 Å of both atoms' shortest: W–Po 24.3 per nm² at 2.76–3.05 Å", "structure": {"cell_A": [[3.315, 3.315, 0.0], [-6.63, 3.315, 0.0], [0.0, 0.0, 35.84]], "symbols": "Po Po Po Po Po Po Po Po Po Po Po Po N W N W N W N W N W N W N W N W N W N W N W N W N W N W N W N W N W N W N W N W", "substrate_atoms": 12, "positions_from_the_learned_potential_A": [[-3.33, 3.28, 6.75], [-3.31, 3.3, 10.19], [-3.28, 3.3, 13.29], [-1.77, 5.0, 16.54], [-3.33, 6.59, 6.75], [-3.31, 6.61, 10.19], [-3.35, 6.58, 13.3], [-5.03, 4.87, 16.71], [-0.01, 3.28, 6.75], [0.0, 3.3, 10.19], [0.09, 3.36, 13.31], [-1.73, 1.77, 16.72], [-1.53, 2.15, 29.09], [0.66, 4.34, 27.92], [-1.55, 2.12, 26.39], [0.64, 4.32, 24.99], [-1.56, 2.12, 23.53], [0.64, 4.34, 22.08], [-1.54, 2.13, 20.65], [0.64, 4.31, 19.21], [-3.52, 4.14, 29.09], [-4.64, 3.01, 27.92], [-3.54, 4.11, 26.39], [-4.66, 2.99, 24.99], [-3.55, 4.11, 23.53], [-4.65, 3.0, 22.05], [-3.53, 4.1, 20.6], [-4.67, 3.01, 19.08], [-0.87, 4.8, 29.09], [-1.99, 3.68, 27.92], [-0.89, 4.78, 26.39], [-2.01, 3.66, 24.99], [-0.9, 4.78, 23.52], [-2.01, 3.67, 22.05], [-0.92, 4.78, 20.6], [-1.99, 3.63, 19.08], [1.12, 2.81, 29.09], [-0.0, 1.69, 27.92], [1.1, 2.79, 26.39], [-0.02, 1.67, 24.99], [1.1, 2.79, 23.52], [-0.02, 1.67, 22.07], [1.1, 2.78, 20.64], [-0.02, 1.68, 19.13], [-6.17, 3.47, 29.09], [-3.98, 5.67, 27.92], [-6.2, 3.45, 26.39], [-4.0, 5.65, 24.99], [-6.19, 3.45, 23.53], [-3.98, 5.65, 22.08], [-6.18, 3.46, 20.63], [-4.0, 5.65, 19.2]], "relaxed_positions_A": [[-3.33, 3.28, 6.75], [-3.31, 3.3, 10.19], [-3.34, 3.26, 13.31], [-1.69, 4.99, 16.47], [-3.33, 6.59, 6.75], [-3.31, 6.61, 10.19], [-3.36, 6.58, 13.33], [-4.99, 4.92, 16.77], [-0.01, 3.28, 6.75], [0.0, 3.3, 10.19], [0.06, 3.39, 13.34], [-1.75, 1.73, 16.75], [-1.52, 2.13, 29.18], [0.67, 4.32, 28.01], [-1.55, 2.11, 26.49], [0.64, 4.3, 25.08], [-1.56, 2.12, 23.63], [0.63, 4.35, 22.16], [-1.53, 2.14, 20.68], [0.67, 4.32, 19.26], [-3.51, 4.12, 29.18], [-4.64, 3.0, 28.01], [-3.54, 4.1, 26.49], [-4.66, 2.98, 25.08], [-3.54, 4.11, 23.63], [-4.64, 3.0, 22.1], [-3.52, 4.09, 20.64], [-4.66, 3.0, 19.12], [-0.86, 4.78, 29.18], [-1.99, 3.66, 28.01], [-0.89, 4.76, 26.49], [-2.01, 3.64, 25.08], [-0.89, 4.77, 23.64], [-1.99, 3.66, 22.11], [-0.91, 4.8, 20.64], [-1.97, 3.64, 19.11], [1.13, 2.79, 29.18], [0.0, 1.67, 28.01], [1.1, 2.77, 26.49], [-0.02, 1.65, 25.08], [1.1, 2.78, 23.62], [-0.03, 1.66, 22.14], [1.11, 2.79, 20.71], [-0.01, 1.69, 19.19], [-6.17, 3.46, 29.18], [-3.98, 5.65, 28.01], [-6.19, 3.43, 26.49], [-4.0, 5.63, 25.08], [-6.19, 3.44, 23.64], [-3.96, 5.64, 22.16], [-6.16, 3.45, 20.68], [-4.0, 5.64, 19.27]], "largest_force_eV_per_A": 0.031}, "notes_on_the_results": {"warnings": ["The joined cell has rearranged, moving an atom of Po in Po by 2.3 Å, and another search could end elsewhere."]}, "run_times": ["structure search with the learned potential PET-MAD and D3 (52 atoms): 97 s on 16 vCPUs (AMD EPYC).", "r²SCAN+rVV10 relaxation of a slab in our DFT code, 3 runs (12 to 52 atoms): 68 to 502 s each on 16 vCPUs (Intel Xeon).", "r²SCAN+rVV10 single point of a slab in our DFT code, 3 runs (12 to 52 atoms): 64 to 309 s each on 16 vCPUs (Intel Xeon).", "r²SCAN+rVV10 relaxation of a slab in our DFT code, 2 runs (40 atoms): 32 to 47 s each on 16 vCPUs (Intel Xeon).", "r²SCAN+rVV10 single point of a slab in our DFT code, 2 runs (40 atoms): 54 to 79 s each on 16 vCPUs (Intel Xeon)."]}